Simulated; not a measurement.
{"formula": "C", "space_group": "P6_3/mmc", "property": "the elastic constants, and the bulk, shear and Young's moduli", "method": {"name": "small strains, starting from the crystal as relaxed in SCAN", "program": "VASP 6.6.1", "run_in": "SCAN", "as_run": ["VASP strained the relaxed crystal, in SCAN."], "by_quantity": ["elastic constant C₁₁, elastic constant C₁₂, elastic constant C₁₃, elastic constant C₃₃, elastic constant C₄₄, elastic constant C₆₆: SCAN; from a calculation that gave no moduli"], "in_general": "The cell is strained slightly along each independent direction, its atoms are relaxed, and the elastic constants are read from the stresses, in the ground state's own method and magnetic order. The moduli are Hill's means for a dense polycrystal at 0 K. They say how a perfect crystal gives at first, and nothing of when it yields or breaks. Our DFT code, VASP or ABINIT gives the forces and stresses, and our own scripts fit the constants to them. Outside our DFT code they also relax the atoms, and they correct VASP's stress for its cutoff."}, "notes": ["VASP strained the relaxed crystal, in SCAN."], "caution": "Some of these results are doubtful; see the notes after them.", "structure": {"cell": {"a": 2.452, "c": 6.958}, "sites": [["C", "2b", 0, 0, 0.25], ["C", "2c", "1/3", "2/3", 0.25]], "relaxed_in": "SCAN", "starting_structure": "a measured one from the Crystallography Open Database"}, "values": {"bulk_modulus_in_GPa": null, "shear_modulus_in_GPa": null, "Young's_modulus_in_GPa": null}, "notes_on_the_results": {"notes": ["Elastic constants in GPa (atoms relaxed under strains of about 1%, x along a and y in the plane of a and b): C₁₁ = 1068, C₁₂ = 189, C₁₃ = −3.5, C₃₃ = 23.8, C₄₄ = 1.4.", "Hill's mean would give a bulk modulus of 152 GPa and a shear modulus of 112 GPa. Those may be far off, and don't count as results, since the strain ε₄ costs too little to tell whether the crystal is mechanically stable."]}, "run_times": {"this_calculation": ["The learned potential PET-OMat, finite-difference Hessian to precondition DFT's relaxation, 5 runs (4 atoms): 1 to 8 s each on 4 vCPUs (Intel Xeon), summing to 19 s.", "VASP, SCAN relaxation in a fixed cell for the elastic constants, 5 runs (4 atoms, 9,900 k-points): from 35 s (1 step) to 50 min (12 steps) on 16 vCPUs, summing to 65 min.", "VASP, SCAN single point for the elastic constants (4 atoms, 9,900 k-points): 76 s on 4 vCPUs (Intel Xeon).", "Together these used 17 vCPU-hours."]}}